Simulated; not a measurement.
{"series": "added Cl (1/4 for each (1×1) cell), on bare fcc (110) faces of the class: metal", "what_changes": "the material, and with it the slab's cell and thickness", "about": "These values are gathered from the members' own records, and the series may have further members that aren't given here. A pair of members is compared in the methods that have both. The methods disagree on it if two put it in opposite orders, each by more than any stated margin, and it's otherwise too close to tell if one is within that margin. Signs are counted likewise. A percentage is null where the mean size is within the margin. Agreement between methods doesn't show that they're right.", "quantities": [{"quantity": "the mean energy of 1/2 Cl₂(g) → Cl(surface), in eV", "methods_and_checks": ["r²SCAN+rVV10, on the lowest structures that a search on learned potentials and DFT's relaxations found. A mean or a change counts from the starting surface. RPBE and rev-vdW-DF2 are single points on the r²SCAN+rVV10 structures and lattice, and of those only rev-vdW-DF2 has dispersion. The cell keeps the untreated lattice, so a modified layer can be strained. Energies have no zero-point, thermal or spin–orbit terms, and none is a barrier. Against measurements, r²SCAN+rVV10 overbound atoms on metals by a mean 12% of their bonds (28% for halogens), where RPBE erred by 5%, and its shifts of levels were off by 38%. Both missed our marks."], "members": [{"member": "bare Al(110), at 2.2 per nm²", "note": "The added atoms lie on the surface, and break none of its back bonds.", "r²SCAN+rVV10": -2.55, "RPBE": -2.15, "rev-vdW-DF2": -2.35}, {"member": "bare Cu(110), at 2.8 per nm²", "note": "The added atoms lie on the surface, and break none of its back bonds.", "r²SCAN+rVV10": -2.56, "RPBE": -1.84, "rev-vdW-DF2": -2.2}, {"member": "bare Pd(110), at 2.3 per nm²", "note": "The added atoms lie on the surface, and break none of its back bonds. Its own record lists a doubt.", "r²SCAN+rVV10": -2.19, "RPBE": -1.51, "rev-vdW-DF2": -1.94}, {"member": "bare Pt(110), at 2.3 per nm²", "note": "The added atoms lie on the surface, and break none of its back bonds. Its own record lists a doubt.", "r²SCAN+rVV10": -2.19, "RPBE": -1.59, "rev-vdW-DF2": -2.01}], "agreement": {"margin": 0.03, "all methods": {"on_each_member's_sign": {"agree": 4, "disagree": 0}, "on_each_pair's_order": {"agree": 4, "disagree": 0, "too_close_to_tell": 2}}, "RPBE against r²SCAN+rVV10": {"on_each_member's_sign": {"agree": 4, "disagree": 0}, "on_each_pair's_order": {"agree": 4, "disagree": 0, "too_close_to_tell": 2}, "mean_difference": 0.6, "mean_absolute_difference_as_percent_of_the_mean_size": 25.3, "mean_absolute_difference_in_changes_between_members_as_percent_of_their_mean_size": 70.7}, "rev-vdW-DF2 against r²SCAN+rVV10": {"on_each_member's_sign": {"agree": 4, "disagree": 0}, "on_each_pair's_order": {"agree": 4, "disagree": 0, "too_close_to_tell": 2}, "mean_difference": 0.247, "mean_absolute_difference_as_percent_of_the_mean_size": 10.4, "mean_absolute_difference_in_changes_between_members_as_percent_of_their_mean_size": 40.1}}}, {"quantity": "the change of the work function, in eV", "methods_and_checks": ["r²SCAN+rVV10, on the lowest structures that a search on learned potentials and DFT's relaxations found. A mean or a change counts from the starting surface. RPBE and rev-vdW-DF2 are single points on the r²SCAN+rVV10 structures and lattice, and of those only rev-vdW-DF2 has dispersion. The cell keeps the untreated lattice, so a modified layer can be strained. Energies have no zero-point, thermal or spin–orbit terms, and none is a barrier. Against measurements, r²SCAN+rVV10 overbound atoms on metals by a mean 12% of their bonds (28% for halogens), where RPBE erred by 5%, and its shifts of levels were off by 38%. Both missed our marks."], "members": [{"member": "bare Al(110), at 2.2 per nm²", "r²SCAN+rVV10": 0.94, "RPBE": 0.93, "rev-vdW-DF2": 0.92}, {"member": "bare Cu(110), at 2.8 per nm²", "r²SCAN+rVV10": 0.82, "RPBE": 0.83, "rev-vdW-DF2": 0.75}, {"member": "bare Pd(110), at 2.3 per nm²", "note": "Its own record lists a doubt.", "r²SCAN+rVV10": 0.74, "RPBE": 0.67, "rev-vdW-DF2": 0.59}, {"member": "bare Pt(110), at 2.3 per nm²", "note": "Its own record lists a doubt.", "r²SCAN+rVV10": 0.27, "RPBE": 0.21, "rev-vdW-DF2": 0.12}], "agreement": {"margin": 0.03, "all methods": {"on_each_member's_sign": {"agree": 4, "disagree": 0}, "on_each_pair's_order": {"agree": 6, "disagree": 0}}, "RPBE against r²SCAN+rVV10": {"on_each_member's_sign": {"agree": 4, "disagree": 0}, "on_each_pair's_order": {"agree": 6, "disagree": 0}, "mean_difference": -0.0325, "mean_absolute_difference_as_percent_of_the_mean_size": 5.4, "mean_absolute_difference_in_changes_between_members_as_percent_of_their_mean_size": 13.9}, "rev-vdW-DF2 against r²SCAN+rVV10": {"on_each_member's_sign": {"agree": 4, "disagree": 0}, "on_each_pair's_order": {"agree": 6, "disagree": 0}, "mean_difference": -0.0975, "mean_absolute_difference_as_percent_of_the_mean_size": 14.1, "mean_absolute_difference_in_changes_between_members_as_percent_of_their_mean_size": 22.5}}}]}